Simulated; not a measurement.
{"material": "amorphous Sb₁₇Ga₁₅S₆₈", "family": "chalcogenide glasses", "design": {"Ge": 0, "As": 0, "Sb": 17, "Si": 0, "Ga": 15, "chalcogens": {"S": 100}}, "nominal_atomic_percent": {"Sb": 17, "Ga": 15, "S": 68.0}, "method": "One small cell of this glass, which a learned potential quenched from the melt. r²SCAN-D3 in the DFT code relaxed the atoms without spin, in a cell whose volume the potential had set, and HSE06 was run on the result. A gap lies between a cell's highest filled and lowest empty levels at Γ. The gap without tail states leaves about four orbitals per hundred atoms out of each band. The formation energy is from the elements' crystals, with no correction. The quench is many orders of magnitude faster than any real melt's, and the glass has no hydrogen or pores, so a deposited film may be denser or lighter. This composition may crystallise or unmix when it is really melted. In tests r²SCAN-D3 lowered the potential's resting cells by 20 to 75 meV/atom, so the potential's structures are approximate. No glass with Sb and without Ge was compared with measurements. In such selenides this potential has given Sb four Se at 2.72 Å, where measured Ge–Ga–Sb–Se glasses have three at 2.58 Å, so this network may be its artefact.", "check_against_measurements": "None of these values has been checked against measurements.", "atoms_in_the_cell": {"Ga": 12, "S": 55, "Sb": 14}, "shows_crystalline_order": false, "formation_energy_ev_per_atom": -0.307, "relaxation": {"converged": true, "steps": 13, "energy_change_ev": -3.066, "largest_force_left_ev_per_angstrom": 0.057}, "structure_from_the_learned_potential": {"cubic_cell_side_angstrom": 12.731, "positions_angstrom": {"Ga": [[1.625, 8.312, 6.686], [6.189, 11.54, 11.489], [7.235, 0.731, 6.365], [8.192, 10.935, 8.611], [8.984, 4.929, 11.09], [9.226, 3.856, 2.07], [5.26, 1.619, 3.852], [7.272, 3.23, 8.838], [4.527, 8.554, 0.607], [3.141, 8.459, 9.888], [6.822, 8.033, 10.213], [4.839, 11.427, 2.217]], "S": [[9.975, 11.517, 7.292], [2.548, 6.7, 5.444], [3.67, 0.04, 3.624], [11.831, 3.525, 6.895], [3.417, 4.969, 9.542], [4.89, 1.844, 10.873], [5.277, 2.11, 8.896], [4.772, 11.404, 9.702], [2.66, 0.498, 7.537], [12.111, 2.494, 10.519], [1.841, 11.722, 6.625], [10.993, 7.651, 2.747], [10.421, 3.721, 3.998], [3.064, 10.678, 10.534], [4.727, 3.359, 2.369], [8.921, 10.55, 1.821], [7.081, 5.387, 8.148], [1.049, 0.053, 12.661], [0.926, 2.238, 2.732], [10.164, 5.771, 9.347], [10.099, 5.276, 0.442], [3.308, 7.234, 11.88], [9.816, 8.667, 11.993], [9.195, 1.877, 0.894], [5.614, 0.032, 0.543], [12.186, 8.746, 6.06], [5.621, 2.271, 5.931], [6.449, 11.581, 7.287], [12.379, 10.771, 2.259], [8.709, 2.184, 7.382], [8.465, 8.696, 8.865], [10.84, 0.955, 1.602], [6.18, 7.285, 5.43], [2.015, 3.03, 4.268], [2.091, 3.512, 12.395], [8.233, 12.108, 10.592], [4.979, 6.955, 2.148], [3.311, 4.398, 3.441], [7.292, 0.9, 2.989], [3.142, 10.074, 1.471], [9.395, 6.775, 5.797], [12.135, 1.526, 6.907], [6.255, 10.055, 3.331], [1.362, 7.576, 8.836], [7.505, 5.057, 2.918], [8.498, 0.259, 4.499], [2.308, 3.59, 8.573], [8.265, 2.861, 10.809], [0.033, 6.081, 11.776], [5.047, 8.108, 8.673], [0.437, 9.474, 11.788], [12.479, 11.782, 9.657], [6.431, 9.323, 12.204], [3.122, 10.106, 6.706], [7.125, 6.22, 11.638]], "Sb": [[10.805, 11.386, 0.463], [8.588, 7.283, 0.895], [11.665, 6.608, 4.943], [10.714, 0.59, 8.777], [4.876, 6.032, 7.119], [4.487, 8.405, 4.041], [1.141, 7.703, 0.518], [4.349, 4.118, 11.77], [2.65, 1.528, 1.065], [12.585, 4.44, 9.112], [11.649, 7.861, 10.484], [8.447, 4.598, 5.195], [10.52, 9.938, 3.604], [1.384, 0.737, 10.27]]}}, "structure_relaxed_by_dft": {"cubic_cell_side_angstrom": 12.731, "positions_angstrom": {"Ga": [[1.765, 8.656, 6.328], [6.228, 11.641, 11.367], [7.37, 0.673, 6.369], [8.156, 10.768, 8.364], [8.83, 4.787, 11.222], [9.193, 3.908, 2.251], [5.445, 1.53, 3.798], [7.085, 3.08, 8.997], [4.632, 8.575, 0.419], [3.051, 8.614, 9.736], [6.973, 8.083, 10.258], [4.749, 11.315, 2.118]], "S": [[10.049, 11.382, 7.177], [2.71, 7.463, 4.563], [3.831, 12.702, 3.664], [11.641, 3.503, 7.136], [3.043, 5.067, 9.741], [4.436, 1.776, 10.624], [4.972, 2.282, 8.706], [4.812, 11.443, 9.563], [3.132, 0.781, 7.019], [11.445, 2.4, 10.744], [2.111, 11.901, 7.101], [11.087, 7.663, 2.581], [10.71, 3.688, 3.892], [3.046, 10.805, 10.385], [4.707, 3.189, 2.349], [8.852, 10.407, 1.748], [7.107, 5.256, 8.216], [0.622, 0.149, 0.282], [1.041, 2.427, 3.124], [10.083, 5.598, 9.452], [10.051, 5.073, 0.449], [3.365, 7.308, 11.686], [10.057, 8.612, 12.106], [8.592, 1.744, 1.366], [5.607, 12.698, 0.515], [12.354, 8.92, 5.716], [6.015, 2.375, 5.738], [6.493, 11.497, 7.034], [12.156, 11.047, 2.585], [8.706, 2.05, 7.669], [8.532, 8.584, 8.785], [10.479, 1.122, 1.609], [6.411, 7.219, 5.61], [2.345, 3.013, 4.583], [1.872, 3.414, 12.585], [8.295, 12.01, 10.33], [5.165, 6.849, 1.858], [3.62, 4.351, 3.692], [7.465, 0.431, 2.99], [3.141, 9.951, 1.313], [9.904, 6.682, 5.967], [12.211, 1.588, 7.29], [6.16, 10.008, 3.441], [1.561, 7.68, 8.358], [7.59, 5.062, 3.257], [8.735, 0.15, 4.514], [1.912, 3.777, 8.752], [7.844, 2.824, 11.077], [0.012, 6.086, 11.357], [5.122, 8.164, 8.783], [0.506, 9.464, 11.576], [12.171, 11.826, 9.857], [6.475, 9.424, 12.096], [3.221, 10.422, 6.276], [7.16, 6.286, 11.668]], "Sb": [[10.829, 11.475, 0.566], [8.757, 7.253, 0.936], [11.957, 6.683, 4.702], [10.449, 0.416, 8.705], [4.992, 6.07, 7.364], [4.952, 8.029, 3.912], [1.244, 7.673, 0.23], [4.086, 3.959, 11.749], [2.583, 1.477, 1.391], [12.193, 4.296, 9.461], [11.528, 8.005, 10.227], [8.872, 4.521, 5.328], [10.306, 9.856, 3.641], [0.86, 0.949, 10.748]]}}, "run_times": ["a learned potential's quench at 0.5 K/ps in LAMMPS, 4 melts to a run, 4 runs (400 atoms): 7,440 to 7,480 s each on 4 vCPUs (AMD EPYC).", "a learned potential's quench of 6 small cells in LAMMPS (81 atoms): 302 s on 4 vCPUs (AMD EPYC).", "r²SCAN-D3 relaxation, 6 runs (81 atoms): 121 to 287 s each on 16 vCPUs (AMD EPYC, Intel Xeon).", "r²SCAN-D3 single point, 6 runs (81 atoms): 6 to 24 s each on 16 vCPUs (AMD EPYC, Intel Xeon).", "HSE06 single point, 6 runs (81 atoms): 19 to 46 s each on 16 vCPUs (AMD EPYC, Intel Xeon)."]}